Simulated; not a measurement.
{"formula": "Ba2Pa2O7", "space_group": "Imma", "property": "band gap", "method": {"name": "HSE06, without phonons or spin–orbit coupling, but for the values that name the coupling", "program": "dft", "known_error": "In our three tests on gaps that end in an empty f level, HSE06 without spin–orbit coupling lay 0 to 1.1 eV above the measured optical gap."}, "notes": ["HSE06's band edges were sought on its k-mesh, at points where the ground state's bands lie at or near their edges, and where its own levels pointed to a narrower gap. So a place that symmetry doesn't fix is usually taken from those bands, and is only rough.", "The change that spin–orbit coupling makes to the gap is from HSE06 made self-consistent with it.", "Coordinates of k are in the reciprocal axes of the conventional cell.", "The remaining notes are on the crystal's structure and ground state.", "Few compounds of Pa have been made, so a missing competing phase is likelier than usual."], "structure": {"cell": {"a": 8.253, "b": 11.424, "c": 8.292}, "sites": [["Ba", "4a", 0, 0, 0], ["Ba", "4c", 0.25, 0.25, 0.25], ["Pa", "4b", 0, 0, 0.5], ["Pa", "4d", 0.25, 0.25, 0.75], ["O", "4e", 0, 0.25, 0.8381], ["O", "8h", 0, 0.0938, 0.2822], ["O", "16j", 0.2054, 0.1189, 0.5656]], "relaxed_in": "r²SCAN", "starting_structure": "a guess, made by putting other elements into another crystal's structure, and relaxing or resizing it with learned potentials"}, "values": {"band_gap_eV": 4.81, "gap_type": "indirect", "valence_top_at": "Γ", "conduction_bottom_at": "near k = (0, 0.03, 0.53)", "least_direct_gap_eV": 5.02, "least_direct_gap_at": "Γ", "band_gap_with_spin_orbit_eV": 4.49, "least_direct_gap_with_spin_orbit_eV": 4.63}, "ground_state": {"method": "r²SCAN", "program": "dft", "energy_above_hull_meV_per_atom": 0, "band_gap_eV": 3.31, "band_gap_with_spin_orbit_eV": 2.99, "magnetic_order": "none"}, "run_times": {"this_property": ["HSE06 single point with band energies, 2 runs (22 atoms): 61 s (2×2×2 k-mesh, bands at 2 k-points) and 3.0 min (16 k-points, bands at 5 k-points) on 16 vCPUs (Intel Xeon).", "HSE06+SOC single point with band energies (22 atoms, 2×2×2 k-mesh, bands at 2 k-points): 6.2 min on 32 vCPUs (Intel Xeon).", "Together these used 4.4 vCPU-hours."]}}